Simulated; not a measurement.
{"material": "Al0.75Sc0.25N with Be on 2.08% of the cation sites and O on 2.08% of the anion sites, stress-free", "series": ["Wurtzites with 1 Be on cation sites and 1 O on anion sites, in a cell of 48 formula units, stress-free: the host changes", "Al0.75Sc0.25N with 1 X on cation sites and 1 O on anion sites, in a cell of 48 formula units, stress-free: the element X changes", "Al0.75Sc0.25N with n Be on cation sites and n O on anion sites, in a cell of 48 formula units, stress-free: the number n changes"], "method": "Plane-wave PAW DFT in our DFT code, with static nuclei, in a neutral periodic cell of 48 formula units, Al35Sc12BeN47O. Structures were searched with the learned potential PET-MAD, which also proposed the steps, and relaxed on r²SCAN+rVV10's forces at the k-point (¼, ¼, ¼). Values in r²SCAN, PBEsol and LDA are each relaxed again in that functional, on its own lattice, and HSE06's are single points on the r²SCAN+rVV10 structures. Energies, gaps and charges are taken on four k-points that include Γ, after a search for lower electronic states, which also tries spin in the main method, and in the others if the gap is narrow. A gap is between the last filled and the first empty level there, a defect's included. The smooth cutoff is centred at 570 eV, or 510 eV in HSE06. The cell's size and c/a are free, and it keeps its hexagonal shape. The cations are in one fixed quasi-random arrangement. Coordinations are Hoppe's effective ones, with their weighted bond lengths. The dopants' and vacancies' sites aren't searched again in the reversed state, so it can differ in energy. Uniform reversal is a climbing elastic band on which the columns of atoms along c are held in step. The atoms are otherwise free. A barrier is its top over the starting state. That top wasn't tested for a second unstable direction, so a lower way may lie beside it. The polarisation is half the charge that a reversal moves along c, by Berry phases. Those phases, and the images' and the reversed state's energies, are at (¼, ¼, ¼). The steepest slope is the field along c at which the band's own path would run downhill throughout. Nothing is relaxed in a field, so it only estimates the intrinsic coercive field. Real films switch by nuclei and moving walls, at lower fields. The free path holds no atoms, and its barrier depends on the cell's size. It was searched with PET-MAD, on which its way between the saddles rests. The other methods have only the saddle that is highest in the main one.", "known_errors": ["The checks against measurements give mean differences, for r²SCAN+rVV10 unless another method is named. Our marks were set beforehand. A value's is in brackets, and changes between compositions or stresses have to be within 50% of their size, with 80% going the right way.", "The polarisation, against the remanent one of AlScN, AlBN, AlYN, AlGdN, GaScN and ZnMgO films: 7% off on 15 values (mark 10%); the changes are 37% off; 6 of 6 go the right way. This met our marks.", "The steepest slope of a uniform reversal's energy against its polarisation, in stress-free cells, against alloy films' coercive fields: 4.0 times as large on 9 values (mark 50%). This missed our marks. In clamped AlScN it's 6 times. Films switch by nuclei and moving walls.", "That slope's relative changes, against those of coercive fields: the changes are 39% off; 12 of 14 go the right way. This met our marks.", "Barriers have no measured values. Other dopants weren't checked, nor the effects of vacancies.", "VASP's r²SCAN+rVV10 differs by 1% on 6 barriers (of 228 meV per formula unit on average).", "In undoped crystals, on 24 barriers (of 409 meV per formula unit on average), the differences from the RPA are 3% for r²SCAN+rVV10, 4% for r²SCAN, 8% for PBEsol, 4% for LDA and 2% for HSE06.", "The free path is searched twice, the second time harder, and the lower sound one is kept. ", "Our DFT code warns that the Berry phases' mesh is coarse, but 2×2×4 k-points changed 7 polarisations by 0.2% at most.", "Another quasi-random arrangement of the dopants changed 12 uniform barriers by 4% on average, and 19 meV per formula unit at most."], "starting_state": {"r²SCAN+rVV10": {"a_A": 3.22, "c_A": 4.983, "c_over_a": 1.547, "mean_u": 0.3905, "least_and_most_buckling_of_a_column_A": [0.33, 0.72], "volume_per_cation_site_A3": 22.38, "by_element": {"Al": {"coordination": 4.0, "bond_A": 1.899, "bader_charge_e": 2.5}, "Sc": {"coordination": 4.0, "bond_A": 2.071, "bader_charge_e": 1.89}, "Be": {"coordination": 3.0, "bond_A": 1.703, "bader_charge_e": 1.73}, "N": {"coordination": 3.8, "bond_A": 1.923, "bader_charge_e": -2.34}, "O": {"coordination": 2.7, "bond_A": 1.853, "bader_charge_e": -1.66}}}, "gap_eV": {"r²SCAN+rVV10": 3.92, "HSE06": 4.8}}, "uniform_reversal": {"by the layered hexagonal structure": {"motion": "Each buckled layer flattens, and buckles the other way.", "barrier_meV_per_formula_unit": {"r²SCAN+rVV10": 120.1, "r²SCAN": 130.2, "PBEsol": 87.0, "LDA": 80.7, "HSE06": 119.3}, "polarisation_uC_per_cm2": {"r²SCAN+rVV10": 115.8, "r²SCAN": 116.2, "PBEsol": 114.4, "LDA": 115.3}, "steepest_slope_as_a_field_there_and_back_MV_per_cm": {"r²SCAN+rVV10": [17.3, 16.8], "r²SCAN": [18.5, 17.9], "PBEsol": [13.4, 12.9], "LDA": [13.1, 12.6]}, "reversed_state's_energy_meV_per_formula_unit": {"r²SCAN+rVV10": 5.1, "r²SCAN": 5.3, "PBEsol": 4.3, "LDA": 4.1}, "r²SCAN+rVV10": {"anions'_mean_travel_against_the_cations_A": 1.088, "effective_charge_of_an_anion_over_that_travel_e": -2.97, "images": {"charge_switched_uC_per_cm2": [0.0, 7.7, 18.8, 34.9, 57.6, 87.6, 118.4, 145.4, 174.3, 196.7, 212.7, 223.8, 231.7], "energy_meV_per_formula_unit": [0.0, 8.4, 33.3, 70.6, 104.9, 117.8, 116.6, 119.7, 107.0, 73.2, 37.2, 13.3, 5.1], "largest_force_left_eV_per_A": 0.04}}, "top": {"r²SCAN+rVV10": {"a_A": 3.366, "c_A": 4.331, "c_over_a": 1.287, "mean_u": 0.5256, "least_and_most_buckling_of_a_column_A": [-0.15, -0.07], "volume_per_cation_site_A3": 21.24, "by_element": {"Al": {"coordination": 4.3, "bond_A": 1.946, "bader_charge_e": 2.51}, "Sc": {"coordination": 4.8, "bond_A": 2.102, "bader_charge_e": 1.88}, "Be": {"coordination": 2.9, "bond_A": 1.775, "bader_charge_e": 1.75}, "N": {"coordination": 4.3, "bond_A": 1.973, "bader_charge_e": -2.35}, "O": {"coordination": 3.8, "bond_A": 1.999, "bader_charge_e": -1.68}}}, "gap_eV": {"r²SCAN+rVV10": 2.3, "HSE06": 3.15}}}}, "lowest_free_path_found": {"search": "PET-MAD relaxed 10 paths, towards 1 reversed state. The one that was kept, by its r²SCAN+rVV10 top, began as the route by the layered hexagonal structure, taken by single columns. It has 20 high summits in PET-MAD, of which r²SCAN+rVV10 refined 1.", "barrier_meV_per_formula_unit": {"r²SCAN+rVV10": 66.9, "r²SCAN": 64.6, "PBEsol": 63.5, "LDA": 65.2, "HSE06": 63.5}, "r²SCAN+rVV10": {"barrier_eV_per_cell": 3.21, "barrier_over_the_lowest_uniform_one": 0.56, "columns_at_the_top": {"under a fifth of the way": 10, "on their way": 1, "over four fifths of the way": 13}}, "top": {"r²SCAN+rVV10": {"a_A": 3.241, "c_A": 4.979, "c_over_a": 1.537, "mean_u": 0.5131, "least_and_most_buckling_of_a_column_A": [-0.72, 0.64], "volume_per_cation_site_A3": 22.64, "by_element": {"Al": {"coordination": 3.9, "bond_A": 1.894, "bader_charge_e": 2.5}, "Sc": {"coordination": 4.0, "bond_A": 2.076, "bader_charge_e": 1.89}, "Be": {"coordination": 3.0, "bond_A": 1.687, "bader_charge_e": 1.73}, "N": {"coordination": 3.7, "bond_A": 1.92, "bader_charge_e": -2.35}, "O": {"coordination": 2.7, "bond_A": 1.825, "bader_charge_e": -1.66}}}, "gap_eV": {"r²SCAN+rVV10": 3.24, "HSE06": 4.1}}}, "changes": {"from": "AlN with Sc on 25% of the cation sites, stress-free", "the barrier to uniform reversal by the layered hexagonal structure, in meV per formula unit": {"r²SCAN+rVV10": 2.7, "r²SCAN": 3.4, "PBEsol": 1.6, "LDA": 0.9, "HSE06": 4.0, "methods_agree_on_the_sign": "too close to tell"}, "the barrier on the lowest free path found, in meV per formula unit": {"r²SCAN+rVV10": -8.3, "r²SCAN": -8.6, "PBEsol": -7.9, "LDA": -8.2, "HSE06": -8.8, "methods_agree_on_the_sign": "yes"}, "the polarisation that reverses by the layered hexagonal structure, in μC/cm²": {"r²SCAN+rVV10": -1.1, "r²SCAN": -1.1, "PBEsol": -1.2, "LDA": -1.3, "methods_agree_on_the_sign": "yes"}}, "r²SCAN+rVV10_structure_at_the_top_by_the_layered_hexagonal_structure": {"cell_A": [[10.097, 0.0, 0.0], [0.0, 11.659, 0.0], [0.0, 0.0, 8.662]], "fractional_positions": {"Al": "0.9960 0.0034 0.9649; 0.1551 0.2538 0.9712; 0.9964 0.1634 0.2159; 0.1626 0.4159 0.2175; 0.9954 0.0012 0.4661; 0.1560 0.2503 0.4600; 0.9950 0.1662 0.7151; 0.1563 0.4133 0.7129; 0.9975 0.4985 0.9496; 0.1563 0.9178 0.2207; 0.9978 0.5042 0.4814; 0.1537 0.7490 0.4606; 0.9941 0.6675 0.7197; 0.1576 0.9161 0.7107; 0.3267 0.1708 0.2161; 0.5014 0.4136 0.2150; 0.5047 0.2477 0.4611; 0.3298 0.4960 0.9657; 0.5067 0.7448 0.9599; 0.5035 0.9177 0.2176; 0.5064 0.7516 0.4716; 0.5070 0.9151 0.7140; 0.8366 0.2506 0.9611; 0.6729 0.1622 0.2249; 0.6730 0.9960 0.4630; 0.8348 0.2475 0.4701; 0.6727 0.1617 0.7078; 0.8356 0.4150 0.7114; 0.6733 0.5037 0.9649; 0.8360 0.7476 0.9653; 0.8421 0.9131 0.2210; 0.6720 0.4993 0.4665; 0.8421 0.7488 0.4649; 0.6769 0.6697 0.7114; 0.8372 0.9147 0.7099", "Sc": "0.1539 0.7494 0.9744; 0.3291 0.9968 0.9701; 0.5061 0.2491 0.9765; 0.3327 0.9969 0.4660; 0.3263 0.1712 0.7174; 0.5087 0.4163 0.7204; 0.3326 0.6678 0.2190; 0.3301 0.4924 0.4676; 0.3302 0.6709 0.7175; 0.6759 0.9950 0.9704; 0.8402 0.4148 0.2215; 0.6737 0.6697 0.2216", "Be": "0.9986 0.6804 0.2074", "N": "0.9978 0.0037 0.2323; 0.1567 0.2507 0.2268; 0.9980 0.1643 0.4810; 0.1485 0.4107 0.4735; 0.9971 0.0026 0.7267; 0.1473 0.2559 0.7330; 0.9950 0.1670 0.9780; 0.1577 0.4191 0.9854; 0.1483 0.7525 0.2302; 0.9982 0.6631 0.4916; 0.1513 0.9121 0.4751; 0.9982 0.4986 0.7227; 0.1517 0.7563 0.7265; 0.9847 0.6544 0.9700; 0.1510 0.9234 0.9848; 0.3325 0.0007 0.2271; 0.5019 0.2457 0.2329; 0.3282 0.1806 0.4712; 0.5144 0.4108 0.4753; 0.3311 0.9885 0.7248; 0.5135 0.2404 0.7264; 0.3184 0.1760 0.9856; 0.5044 0.4274 0.9821; 0.3318 0.4849 0.2241; 0.5025 0.7603 0.2367; 0.3307 0.6752 0.4763; 0.5135 0.9135 0.4811; 0.3192 0.4894 0.7325; 0.5152 0.7525 0.7234; 0.3425 0.6612 0.9758; 0.5025 0.9036 0.9794; 0.6714 0.9962 0.2342; 0.8355 0.2407 0.2370; 0.6693 0.1626 0.4736; 0.8363 0.4163 0.4816; 0.6734 0.9987 0.7220; 0.8316 0.2496 0.7219; 0.6833 0.1691 0.9871; 0.8378 0.4145 0.9735; 0.6612 0.4932 0.2299; 0.8538 0.7516 0.2318; 0.6729 0.6649 0.4821; 0.8363 0.9145 0.4766; 0.6838 0.5074 0.7299; 0.8349 0.7537 0.7268; 0.6714 0.6671 0.9738; 0.8487 0.9075 0.9822", "O": "0.0135 0.5101 0.2375"}}, "run_times": ["one route's r²SCAN+rVV10 relaxations and elastic bands in our DFT code, with starts and steps from PET-MAD (96 atoms): 763 s on 8 vCPUs (AMD EPYC 9755).", "a search for paths with PET-MAD, and its r²SCAN+rVV10 saddles in our DFT code, 2 runs (96 atoms): 2,703 to 8,749 s each on 16 vCPUs (AMD EPYC 9755, Intel Xeon Platinum 8259CL).", "r²SCAN+rVV10 single points in our DFT code, with a search for lower electronic states and Bader charges (96 atoms): 636 s on 8 vCPUs (AMD EPYC 9755).", "the phases, bands and saddle relaxed again in r²SCAN, in our DFT code, with steps from PET-MAD (96 atoms): 707 s on 8 vCPUs (AMD EPYC 9755).", "r²SCAN single points in our DFT code, with a search for lower electronic states (96 atoms): 311 s on 8 vCPUs (AMD EPYC 9755).", "the phases, bands and saddle relaxed again in PBEsol, in our DFT code, with steps from PET-MAD (96 atoms): 386 s on 8 vCPUs (AMD EPYC 9755).", "PBEsol single points in our DFT code, with a search for lower electronic states (96 atoms): 85 s on 8 vCPUs (AMD EPYC 9755).", "the phases, bands and saddle relaxed again in LDA, in our DFT code, with steps from PET-MAD (96 atoms): 499 s on 8 vCPUs (AMD EPYC 9755).", "LDA single points in our DFT code, with a search for lower electronic states (96 atoms): 70 s on 8 vCPUs (AMD EPYC 9755).", "HSE06 single points in our DFT code, with a search for lower electronic states (96 atoms): 36 s on one H100.", "r²SCAN+rVV10 single points in our DFT code, with a search for lower electronic states and Berry phases (96 atoms): 500 s on 8 vCPUs (AMD EPYC 9755).", "r²SCAN single points in our DFT code, with a search for lower electronic states and Berry phases (96 atoms): 543 s on 8 vCPUs (AMD EPYC 9755).", "PBEsol single points in our DFT code, with a search for lower electronic states and Berry phases (96 atoms): 130 s on 8 vCPUs (AMD EPYC 9755).", "LDA single points in our DFT code, with a search for lower electronic states and Berry phases (96 atoms): 104 s on 8 vCPUs (AMD EPYC 9755)."]}